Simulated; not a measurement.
{"formula": "BeSiN2", "space_group": "Pna2_1", "property": "the elastic constants, and the bulk, shear and Young's moduli", "method": {"name": "small strains, starting from the crystal as relaxed in OFR2", "program": "VASP 6.6.1", "run_in": "OFR2", "as_run": ["VASP strained the relaxed crystal, in OFR2."], "in_general": "The cell is strained slightly along each independent direction, its atoms are relaxed, and the elastic constants are read from the stresses, in the ground state's own method and magnetic order. The moduli are Hill's means for a dense polycrystal at 0 K. They say how a perfect crystal gives at first, and nothing of when it yields or breaks. Our DFT code, VASP or ABINIT gives the forces and stresses, and our own scripts fit the constants to them. Outside our DFT code they also relax the atoms, and they correct VASP's stress for its cutoff."}, "notes": ["VASP strained the relaxed crystal, in OFR2."], "structure": {"cell": {"a": 4.984, "b": 5.758, "c": 4.692}, "sites": [["Be", "4a", 0.083, 0.1253, 0], ["Si", "4a", 0.085, 0.6251, -0.0003], ["N", "4a", 0.0842, 0.1273, 0.3785], ["N", "4a", 0.0795, 0.6228, 0.3744]], "relaxed_in": "OFR2", "starting_structure": "a measured one from the Crystallography Open Database"}, "values": {"bulk_modulus_in_GPa": 224, "shear_modulus_in_GPa": 174, "Young's_modulus_in_GPa": 415}, "notes_on_the_results": {"notes": ["Elastic constants in GPa (atoms relaxed under strains of about 1%, x along a and y in the plane of a and b): C₁₁ = 495, C₁₂ = 121, C₁₃ = 77.6, C₂₂ = 460, C₂₃ = 76.9, C₃₃ = 513, C₄₄ = 154, C₅₅ = 147, C₆₆ = 181.", "A polycrystal, by Hill's mean: bulk modulus 224 GPa, shear modulus 174 GPa, Young's modulus 415 GPa, Poisson's ratio 0.19."]}, "run_times": {"this_calculation": ["The learned potential PET-OMat, finite-difference Hessian to precondition DFT's relaxation, 6 runs (16 atoms): 13 to 15 s each on 4 vCPUs (AMD EPYC), summing to 83 s.", "VASP, OFR2 relaxation in a fixed cell for the elastic constants, 6 runs (16 atoms, 150 k-points, 3 steps): 93 s to 2.0 min each on 16 vCPUs, summing to 11 min.", "Together these used 2.9 vCPU-hours."]}}